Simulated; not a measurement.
{"formula": "La4GeP2", "space_group": "Cmcm", "property": "electric field gradients and quadrupole couplings", "method": {"name": "r²SCAN+rVV10", "program": "dft", "known_error": "In our tests on 74 crystals, none a known magnet or with a U, 83 quadrupole couplings lay typically 10% from the measured ones, but small ones can be far off, and in four salts with nearly degenerate d orbitals Fe's Mössbauer splittings were mostly 1.6 to 3 times too large."}, "notes": ["The gradients are for atoms at rest. Vzz is the tensor's principal value of largest size. A coupling is the size of eQVzz/h, for the isotope's tabulated quadrupole moment Q (Stone, IAEA, INDC(NDS)-0833, 2021). A site's number counts its element's sites in the structure's order.", "The gradients are those of the magnetic state, whose order, uneven filling of the orbitals or slight distortion can give a site a gradient or an asymmetry that the structure's symmetry forbids. Where it makes a site's atoms differ, the largest is given. An NQR line leaves out the hyperfine field of that order, which would split it."], "caution": "Some of these results are doubtful; see the notes after them.", "values": {"sites": {"La1": {"Vzz_1e21_V_per_m2": 19.2, "asymmetry": 0.01, "Vzz_axis": "at 89° to its shortest bond (to P)", "isotope": "139La", "quadrupole_coupling_size_MHz": 95.7, "highest_NQR_line_MHz": 20.5}, "La2": {"Vzz_1e21_V_per_m2": -5.67, "asymmetry": 0.18, "Vzz_axis": "along c", "isotope": "139La", "quadrupole_coupling_size_MHz": 28.2, "highest_NQR_line_MHz": 6.03}, "La3": {"Vzz_1e21_V_per_m2": 11.9, "asymmetry": 0.29, "Vzz_axis": "at 13° to its shortest bond (to P)", "isotope": "139La", "quadrupole_coupling_size_MHz": 59.3, "highest_NQR_line_MHz": 12.6}, "Ge": {"Vzz_1e21_V_per_m2": -6.77, "asymmetry": 0.58, "isotope": "73Ge", "quadrupole_coupling_size_MHz": 32.1, "highest_NQR_line_MHz": 5.2}, "P": {"Vzz_1e21_V_per_m2": 0.24, "asymmetry": 0.55}}}, "structure": {"cell": {"a": 4.279, "b": 13.794, "c": 14.202}, "sites": [["La", "4a", 0, 0, 0], ["La", "4c", 0, 0.4496, 0.25], ["La", "8f", 0, 0.2738, 0.6229], ["Ge", "4c", 0, 0.1073, 0.25], ["P", "8f", 0, 0.3625, 0.0609]], "relaxed_in": "r²SCAN+rVV10", "starting_structure": "a calculated one from the Alexandria database"}, "ground_state": {"method": "r²SCAN+rVV10", "program": "dft", "energy_above_hull_meV_per_atom": 37, "magnetic_order": "ferromagnetic", "kind_of_order_is_decided_in_this_method": false}, "notes_on_the_results": {"notes": ["At Ge and P, a coarser mesh of k-points may change the gradient by up to a quarter, or by 0.04 × 10²¹ V/m² where it is small.", "The remaining notes are on the crystal's structure and ground state.", "The magnetic order is undecided, since a rougher run with opposed spins, which are slight within the atomic spheres, ended near or below parallel spins and wasn't followed up. DFT often gives a metal weak moments that the real one lacks, so this one's may not be real."]}, "run_times": {"this_property": ["r²SCAN+rVV10 single point with electric field gradients, 2 runs (14 atoms, spin-polarised): 59 s (240 k-points) and 79 s (450 k-points) on 16 vCPUs (AMD EPYC)."]}}